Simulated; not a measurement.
{"formula": "BiMg2O2(AsO4)", "space_group": "Cmcm", "property": "band gap", "method": {"name": "HSE06, without phonons or spin–orbit coupling, but for the values that name the coupling", "program": "dft", "known_error": "In our tests on 56 compounds of Tl, Pb or Bi, HSE06 without spin–orbit coupling missed the measured gap by 0.5 eV on average, and was usually too wide."}, "notes": ["HSE06's band edges were sought on its k-mesh, at points where the ground state's bands lie at or near their edges, and where its own levels pointed to a narrower gap. So a place that symmetry doesn't fix is usually taken from those bands, and is only rough.", "The change that spin–orbit coupling makes to the gap is from HSE06 made self-consistent with it.", "In our tests on 16 gaps under 4 eV, HSE06 with the coupling was 0.2 eV narrower than measured on average, and it can be 1 eV narrower in an ionic crystal.", "Coordinates of k are in the reciprocal axes of the conventional cell."], "values": {"band_gap_eV": 4.85, "gap_type": "direct", "valence_top_at": "near k = (0.5, 0, 0)", "conduction_bottom_at": "near k = (0.5, 0, 0)", "least_direct_gap_eV": 4.85, "band_gap_with_spin_orbit_eV": 4.45, "least_direct_gap_with_spin_orbit_eV": 4.45}, "structure": {"cell": {"a": 7.894, "b": 12.277, "c": 5.399}, "sites": [["Bi", "4c", 0, 0.0931, 0.25], ["Mg", "8g", 0.1952, 0.4081, 0.25], ["As", "4c", 0, 0.6982, 0.25], ["O", "8e", 0.1695, 0, 0], ["O", "8f", 0, 0.3825, 0.0051], ["O", "8g", 0.1759, 0.7729, 0.25]], "relaxed_in": "r²SCAN", "starting_structure": "a calculated one from the Materials Project"}, "ground_state": {"method": "r²SCAN", "program": "dft", "energy_above_hull_meV_per_atom": 12, "band_gap_eV": 4.08, "band_gap_with_spin_orbit_eV": 3.68, "magnetic_order": "none"}, "run_times": {"this_property": ["HSE06 single point with band energies, 2 runs (20 atoms, bands at 4 k-points): 65 s (3×3×3 k-mesh) and 1.9 min (36 k-points) on 16 vCPUs (AMD EPYC).", "HSE06+SOC single point with band energies (20 atoms, 3×3×3 k-mesh, bands at 4 k-points): 4.4 min on 32 vCPUs (AMD EPYC).", "Together these used 3.1 vCPU-hours."]}}